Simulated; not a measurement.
{"material": "GaN with Ca on 16.7% of the cation sites and Zr on 16.7% of the cation sites, as a (0001) film at +2% biaxial strain", "series": ["GaN with 8 X on cation sites and 8 Zr on cation sites, in a cell of 48 formula units, as a film at +2% strain: the element X changes", "GaN with 8 Ca on cation sites and 8 X on cation sites, in a cell of 48 formula units, as a film at +2% strain: the element X changes", "GaN with n Ca on cation sites and n Zr on cation sites, in a cell of 48 formula units, as a film at +2% strain: the number n changes", "GaN with 8 Ca on cation sites and 8 Zr on cation sites, in a cell of 48 formula units, as a film: the strain changes"], "method": "Plane-wave PAW DFT in our DFT code, with static nuclei, in a neutral periodic cell of 48 formula units, Ga32Ca8Zr8N48. Structures were searched with the learned potential PET-MAD, which also proposed the steps, and relaxed on r²SCAN+rVV10's forces at the k-point (¼, ¼, ¼). Values in r²SCAN, PBEsol and LDA are each relaxed again in that functional, on its own lattice, and HSE06's are single points on the r²SCAN+rVV10 structures. Energies, gaps and charges are taken on four k-points that include Γ, after a search for lower electronic states, which also tries spin in the main method, and in the others if the gap is narrow. A gap is between the last filled and the first empty level there, a defect's included. The smooth cutoff is centred at 570 eV, or 510 eV in HSE06. The film is a bulk cell with no surfaces, whose plane is held at this strain from the same composition's stress-free wurtzite phase (positive is tensile). Its height is free. The cations are in one fixed quasi-random arrangement. Coordinations are Hoppe's effective ones, with their weighted bond lengths. The dopants' and vacancies' sites aren't searched again in the reversed state, so it can differ in energy. Uniform reversal is a climbing elastic band on which the columns of atoms along c are held in step. The atoms are otherwise free. A barrier is its top over the starting state. That top wasn't tested for a second unstable direction, so a lower way may lie beside it. The polarisation is half the charge that a reversal moves along c, by Berry phases. Those phases, and the images' and the reversed state's energies, are at (¼, ¼, ¼). The steepest slope is the field along c at which the band's own path would run downhill throughout. Nothing is relaxed in a field, so it only estimates the intrinsic coercive field. Real films switch by nuclei and moving walls, at lower fields. The free path holds no atoms, and its barrier depends on the cell's size. It was searched with PET-MAD, on which its way between the saddles rests. The other methods have only the saddle that is highest in the main one.", "known_errors": ["The checks against measurements give mean differences, for r²SCAN+rVV10 unless another method is named. Our marks were set beforehand. A value's is in brackets, and changes between compositions or stresses have to be within 50% of their size, with 80% going the right way.", "The polarisation, against the remanent one of AlScN, AlBN, AlYN, AlGdN, GaScN and ZnMgO films: 7% off on 15 values (mark 10%); the changes are 37% off; 6 of 6 go the right way. This met our marks.", "The steepest slope of a uniform reversal's energy against its polarisation, in stress-free cells, against alloy films' coercive fields: 4.0 times as large on 9 values (mark 50%). This missed our marks. In clamped AlScN it's 6 times. Films switch by nuclei and moving walls.", "That slope's relative changes, against those of coercive fields: the changes are 39% off; 12 of 14 go the right way. This met our marks.", "Barriers have no measured values. Other dopants weren't checked, nor the effects of vacancies.", "VASP's r²SCAN+rVV10 differs by 1% on 6 barriers (of 228 meV per formula unit on average).", "In undoped crystals, on 24 barriers (of 409 meV per formula unit on average), the differences from the RPA are 3% for r²SCAN+rVV10, 4% for r²SCAN, 8% for PBEsol, 4% for LDA and 2% for HSE06.", "The free path is searched twice, the second time harder, and the lower sound one is kept. ", "Our DFT code warns that the Berry phases' mesh is coarse, but 2×2×4 k-points changed 7 polarisations by 0.2% at most.", "Another quasi-random arrangement of the dopants changed 12 uniform barriers by 4% on average, and 19 meV per formula unit at most."], "starting_state": {"r²SCAN+rVV10": {"a_A": 3.423, "c_A": 5.179, "c_over_a": 1.513, "mean_u": 0.3956, "least_and_most_buckling_of_a_column_A": [0.21, 0.7], "volume_per_cation_site_A3": 26.27, "by_element": {"Ga": {"coordination": 3.9, "bond_A": 1.977, "bader_charge_e": 1.62}, "Ca": {"coordination": 4.1, "bond_A": 2.313, "bader_charge_e": 1.46}, "Zr": {"coordination": 4.0, "bond_A": 2.082, "bader_charge_e": 2.28}, "N": {"coordination": 3.6, "bond_A": 2.012, "bader_charge_e": -1.7}}, "mean_stress_in_the_plane_GPa": 4.8}, "gap_eV": {"r²SCAN+rVV10": 1.62, "HSE06": 2.41}}, "uniform_reversal": {"by the layered hexagonal structure": {"motion": "Each buckled layer flattens, and buckles the other way.", "polarisation_uC_per_cm2": {"r²SCAN+rVV10": 102.7, "r²SCAN": 103.1, "PBEsol": 102.8, "LDA": 103.7}, "steepest_slope_as_a_field_there_and_back_MV_per_cm": {"r²SCAN+rVV10": [21.3, 21.4], "r²SCAN": [21.7, 21.8], "PBEsol": [19.5, 19.6], "LDA": [20.3, 20.5]}, "r²SCAN+rVV10": {"anions'_mean_travel_against_the_cations_A": 1.074, "effective_charge_of_an_anion_over_that_travel_e": -3.14, "images": {"charge_switched_uC_per_cm2": [0.0, 5.0, 14.2, 30.2, 51.5, 75.8, 102.3, 129.0, 154.1, 176.2, 192.1, 200.9, 205.5], "largest_force_left_eV_per_A": 0.07}}, "top": {"r²SCAN+rVV10": {"a_A": 3.423, "c_A": 4.844, "c_over_a": 1.415, "mean_u": 0.4995, "least_and_most_buckling_of_a_column_A": [-0.02, 0.04], "volume_per_cation_site_A3": 24.57, "by_element": {"Ga": {"coordination": 3.4, "bond_A": 1.93, "bader_charge_e": 1.65}, "Ca": {"coordination": 4.5, "bond_A": 2.266, "bader_charge_e": 1.42}, "Zr": {"coordination": 4.2, "bond_A": 2.088, "bader_charge_e": 2.3}, "N": {"coordination": 3.3, "bond_A": 1.979, "bader_charge_e": -1.72}}, "mean_stress_in_the_plane_GPa": -7.5}, "gap_eV": {"r²SCAN+rVV10": 1.59, "HSE06": 2.3}}}}, "r²SCAN+rVV10_structure_at_the_top_by_the_layered_hexagonal_structure": {"cell_A": [[10.268, 0.0, 0.0], [0.0, 11.857, 0.0], [0.0, 0.0, 9.689]], "fractional_positions": {"Ga": "0.0056 0.0226 0.9755; 0.1639 0.2545 0.9747; 0.0007 0.1580 0.2441; 0.9877 0.0007 0.4706; 0.1603 0.2516 0.4709; 0.9936 0.1709 0.7026; 0.1511 0.4183 0.7096; 0.9911 0.6783 0.2191; 0.1643 0.9256 0.2261; 0.9878 0.5018 0.4658; 0.9883 0.6685 0.7224; 0.1602 0.9231 0.7212; 0.3325 0.1625 0.2372; 0.5013 0.4030 0.2391; 0.5075 0.2455 0.4911; 0.3331 0.4979 0.9689; 0.5085 0.7313 0.9522; 0.5062 0.9174 0.2212; 0.5194 0.7484 0.4967; 0.5116 0.9102 0.7291; 0.8395 0.2471 0.9734; 0.6659 0.1610 0.2286; 0.6748 0.9948 0.4749; 0.8275 0.2427 0.4753; 0.6748 0.1613 0.7295; 0.8395 0.4113 0.7167; 0.6633 0.4918 0.9577; 0.8361 0.9262 0.2002; 0.6740 0.4987 0.4938; 0.8268 0.7585 0.4773; 0.6892 0.6672 0.7276; 0.8418 0.9275 0.7446", "Ca": "0.1646 0.4106 0.2247; 0.3399 0.9973 0.9742; 0.3432 0.9970 0.4750; 0.3203 0.1630 0.7159; 0.5062 0.4177 0.7202; 0.3374 0.6755 0.7239; 0.6618 0.0052 0.9735; 0.8227 0.7630 0.9654", "Zr": "0.9963 0.4988 0.9709; 0.1627 0.7595 0.9649; 0.1529 0.7531 0.4790; 0.5001 0.2543 0.9710; 0.3417 0.6695 0.2227; 0.3318 0.4939 0.4803; 0.8251 0.4069 0.2295; 0.6700 0.6626 0.2242", "N": "0.9983 0.9998 0.2287; 0.1631 0.2271 0.2461; 0.9917 0.1640 0.4761; 0.1461 0.4224 0.4640; 0.0040 0.0094 0.7172; 0.1382 0.2642 0.6996; 0.0037 0.1817 0.9707; 0.1729 0.4180 0.9733; 0.9776 0.5182 0.2050; 0.1589 0.7538 0.2226; 0.9810 0.6618 0.4696; 0.1427 0.9163 0.4611; 0.9927 0.5045 0.7327; 0.1412 0.7592 0.7195; 0.0043 0.6659 0.9710; 0.1453 0.9226 0.9855; 0.3380 0.9959 0.2254; 0.4989 0.2441 0.2169; 0.3366 0.1912 0.4701; 0.5156 0.4106 0.4792; 0.3351 0.9678 0.7215; 0.5185 0.2350 0.7458; 0.3212 0.1843 0.9823; 0.4954 0.4263 0.9746; 0.3555 0.5012 0.2442; 0.5077 0.7564 0.2314; 0.3414 0.6747 0.4664; 0.5273 0.9027 0.4765; 0.3098 0.4934 0.6969; 0.5343 0.7466 0.7192; 0.3374 0.6588 0.9838; 0.5066 0.8821 0.9734; 0.6690 0.9983 0.2302; 0.8369 0.2353 0.2367; 0.6650 0.1620 0.4605; 0.8331 0.4121 0.4661; 0.6744 0.0015 0.7177; 0.8299 0.2509 0.7126; 0.6792 0.1866 0.9977; 0.8230 0.4094 0.9819; 0.6559 0.4865 0.2317; 0.8356 0.7632 0.2236; 0.6748 0.6591 0.4592; 0.8347 0.9165 0.4781; 0.6957 0.5094 0.7199; 0.8377 0.7589 0.7176; 0.6568 0.6445 0.9915; 0.8560 0.9410 0.9663"}}, "run_times": ["one route's r²SCAN+rVV10 relaxations and elastic bands in our DFT code, with starts and steps from PET-MAD (96 atoms): 1,072 s on 8 vCPUs (AMD EPYC 9755).", "a search for paths with PET-MAD, and its r²SCAN+rVV10 saddles in our DFT code, 2 runs (96 atoms): 1,893 to 5,799 s each on 16 vCPUs (Intel Xeon 6975P-C).", "r²SCAN+rVV10 single points in our DFT code, with a search for lower electronic states and Bader charges (96 atoms): 852 s on 8 vCPUs (AMD EPYC 9755).", "the phases, bands and saddle relaxed again in r²SCAN, in our DFT code, with steps from PET-MAD (96 atoms): 1,231 s on 8 vCPUs (AMD EPYC 9755).", "r²SCAN single points in our DFT code, with a search for lower electronic states (96 atoms): 340 s on 8 vCPUs (AMD EPYC 9755).", "the phases, bands and saddle relaxed again in PBEsol, in our DFT code, with steps from PET-MAD (96 atoms): 511 s on 8 vCPUs (AMD EPYC 9755).", "PBEsol single points in our DFT code, with a search for lower electronic states (96 atoms): 86 s on 8 vCPUs (AMD EPYC 9755).", "the phases, bands and saddle relaxed again in LDA, in our DFT code, with steps from PET-MAD (96 atoms): 608 s on 8 vCPUs (AMD EPYC 9755).", "LDA single points in our DFT code, with a search for lower electronic states (96 atoms): 87 s on 8 vCPUs (AMD EPYC 9755).", "HSE06 single points in our DFT code, with a search for lower electronic states (96 atoms): 36 s on one H100.", "r²SCAN+rVV10 single points in our DFT code, with a search for lower electronic states and Berry phases (96 atoms): 701 s on 8 vCPUs (AMD EPYC 9755).", "r²SCAN single points in our DFT code, with a search for lower electronic states and Berry phases (96 atoms): 742 s on 8 vCPUs (AMD EPYC 9755).", "PBEsol single points in our DFT code, with a search for lower electronic states and Berry phases (96 atoms): 195 s on 8 vCPUs (AMD EPYC 9755).", "LDA single points in our DFT code, with a search for lower electronic states and Berry phases (96 atoms): 198 s on 8 vCPUs (AMD EPYC 9755)."]}